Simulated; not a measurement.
{"formula": "YClF2", "space_group": "Cmcm", "property": "band gap", "method": {"name": "HSE06, without phonons or spin–orbit coupling, but for the values that name the coupling", "program": "dft"}, "notes": ["HSE06's band edges were sought on its k-mesh, at points where the ground state's bands lie at or near their edges, and where its own levels pointed to a narrower gap. So a place that symmetry doesn't fix is usually taken from those bands, and is only rough.", "Coordinates of k are in the reciprocal axes of the conventional cell."], "values": {"band_gap_eV": 6.54, "gap_type": "indirect", "valence_top_at": "near k = (0.34, 0, 0)", "conduction_bottom_at": "zone-boundary point k = (0, 1, 0)", "least_direct_gap_eV": 6.68, "least_direct_gap_at": "zone-boundary point k = (0, 1, 0)", "band_gap_with_spin_orbit_eV": 6.54}, "structure": {"cell": {"a": 3.724, "b": 9.858, "c": 6.859}, "sites": [["Y", "4c", 0, 0.2391, 0.25], ["Cl", "4c", 0, 0.9544, 0.25], ["F", "8f", 0, 0.319, 0.5675]], "relaxed_in": "r²SCAN", "starting_structure": "a calculated one, made by putting other elements into a structure from the Materials Project or the Crystallography Open Database and relaxing it with the learned potential PET-OMat"}, "ground_state": {"method": "r²SCAN", "program": "dft", "energy_above_hull_meV_per_atom": 6, "band_gap_eV": 5.58, "magnetic_order": "none"}, "notes_on_the_results": {"notes": ["Spin–orbit coupling doesn't change the gap in r²SCAN on this structure, and so is taken not to change HSE06's."], "on_the_method": {"known_error": "In our tests on 19 halides to which it gave over 6 eV, HSE06 was 2 eV narrower than the measured gap on average."}}, "run_times": {"this_property": ["HSE06 single point with band energies (8 atoms, 48 k-points, bands at 3 k-points): 11 s on 16 vCPUs (Intel Xeon).", "r²SCAN+SOC single point with band energies (8 atoms, 72 k-points, with a search for the band edges over many further k-points): 10 s on 16 vCPUs (Intel Xeon).", "Together these used 5.6 vCPU-minutes.", "Of these, the runs added for a study of the band edges with spin–orbit coupling (methods run: r²SCAN+SOC) used 2.7 vCPU-minutes.", "A calculation may also rest on runs that weren't added for it."]}}